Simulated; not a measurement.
{"formula": "Y4OsBr4", "space_group": "C2/c", "property": "infrared spectrum", "method": {"name": "r²SCAN+rVV10, from the harmonic vibrations at Γ and the Born charges, with the response to a field in r²SCAN", "program": "dft", "known_error": "In our tests of r²SCAN on 200 measured infrared and Raman lines of 41 crystals, half of the frequencies were within 1.6% and nine in ten within 7%, soft ones worst, but no intensity was compared with a measurement."}, "notes": ["By symmetry, the optical modes are 13Ag + 14Bg, seen in Raman spectra alone; and 12Au + 12Bu, seen in infrared spectra alone.", "Only a few kinds of bond are examined in naming a mode's motion, so it may also stretch others.", "The lines are at their harmonic, transverse frequencies. Stability away from Γ wasn't calculated. Intensities are areas, averaged over directions and for a mole of the formula as it's written. A relative one has the largest as 100, and is null where symmetry forbids the line. Brackets give the direction of the field that is absorbed. Only the main shares of the kinetic energy are given.", "The values leave out spin–orbit coupling.", "The remaining notes are on the crystal's structure and ground state.", "With spin–orbit coupling a gap in r²SCAN+rVV10 is usually too narrow, so it needn't be nearer the real one than the gap without."], "caution": "The crystal's structure or ground state is in some doubt; see the notes after the results.", "values": {"infrared_active_lines": 24, "strongest_line_cm-1": 142, "its_intensity_km_per_mol": 605, "total_intensity_km_per_mol": 1838, "highest_polar_longitudinal_frequency_cm-1": 212, "lines": [{"frequency_cm-1": 52, "symmetry": "Bg", "relative_intensity": null, "raman_active": true, "kinetic_energy": "Br 58%, Y 41%"}, {"frequency_cm-1": 57, "symmetry": "Au (∥ b)", "relative_intensity": 0, "raman_active": false, "kinetic_energy": "Br 93%"}, {"frequency_cm-1": 65, "symmetry": "Ag", "relative_intensity": null, "raman_active": true, "kinetic_energy": "Br 97%"}, {"frequency_cm-1": 68, "symmetry": "Bg", "relative_intensity": null, "raman_active": true, "kinetic_energy": "Br 93%"}, {"frequency_cm-1": 69, "symmetry": "Bu (⊥ b)", "relative_intensity": 1, "raman_active": false, "kinetic_energy": "Br 76%, Y 19%"}, {"frequency_cm-1": 77, "symmetry": "Au (∥ b)", "relative_intensity": 0, "raman_active": false, "kinetic_energy": "Br 88%"}, {"frequency_cm-1": 79, "symmetry": "Bu (⊥ b)", "relative_intensity": 5, "raman_active": false, "kinetic_energy": "Br 77%"}, {"frequency_cm-1": 80, "symmetry": "Ag", "relative_intensity": null, "raman_active": true, "kinetic_energy": "Br 88%"}, {"frequency_cm-1": 83, "symmetry": "Bu (⊥ b)", "relative_intensity": 3, "raman_active": false, "kinetic_energy": "Br 78%"}, {"frequency_cm-1": 90, "symmetry": "Ag", "relative_intensity": null, "raman_active": true, "kinetic_energy": "Y 52%, Br 48%"}, {"frequency_cm-1": 93, "symmetry": "Bg", "relative_intensity": null, "raman_active": true, "kinetic_energy": "Br 92%"}, {"frequency_cm-1": 97, "symmetry": "Au (∥ b)", "relative_intensity": 0, "raman_active": false, "kinetic_energy": "Br 75%, Y 20%"}, {"frequency_cm-1": 100, "symmetry": "Ag", "relative_intensity": null, "raman_active": true, "kinetic_energy": "Br 54%, Y 46%"}, {"frequency_cm-1": 101, "symmetry": "Bg", "relative_intensity": null, "raman_active": true, "kinetic_energy": "Y 71%, Br 28%"}, {"frequency_cm-1": 110, "symmetry": "Bu (⊥ b)", "relative_intensity": 3, "raman_active": false, "kinetic_energy": "Br 58%, Y 41%"}, {"frequency_cm-1": 112, "symmetry": "Bg", "relative_intensity": null, "raman_active": true, "kinetic_energy": "Br 75%, Y 21%", "motion": "stretches Y–Br"}, {"frequency_cm-1": 114, "symmetry": "Ag", "relative_intensity": null, "raman_active": true, "kinetic_energy": "Br 69%, Y 30%"}, {"frequency_cm-1": 115, "symmetry": "Au (∥ b)", "relative_intensity": 0, "raman_active": false, "kinetic_energy": "Br 66%, Y 34%"}, {"frequency_cm-1": 119, "symmetry": "Bu (⊥ b)", "relative_intensity": 0, "raman_active": false, "kinetic_energy": "Br 93%"}, {"frequency_cm-1": 121, "symmetry": "Au (∥ b)", "relative_intensity": 0, "raman_active": false, "kinetic_energy": "Br 90%"}, {"frequency_cm-1": 122, "symmetry": "Ag", "relative_intensity": null, "raman_active": true, "kinetic_energy": "Br 53%, Y 44%"}, {"frequency_cm-1": 123, "symmetry": "Bg", "relative_intensity": null, "raman_active": true, "kinetic_energy": "Br 68%, Y 20%"}, {"frequency_cm-1": 125, "symmetry": "Bg", "relative_intensity": null, "raman_active": true, "kinetic_energy": "Br 56%, Y 37%"}, {"frequency_cm-1": 128, "symmetry": "Ag", "relative_intensity": null, "raman_active": true, "kinetic_energy": "Os 57%, Br 23%, Y 19%"}, {"frequency_cm-1": 131, "symmetry": "Ag", "relative_intensity": null, "raman_active": true, "kinetic_energy": "Br 50%, Os 30%, Y 20%"}, {"frequency_cm-1": 131, "symmetry": "Bg", "relative_intensity": null, "raman_active": true, "kinetic_energy": "Br 55%, Os 28%, Y 16%", "motion": "stretches Y–Br"}, {"frequency_cm-1": 131, "symmetry": "Bg", "relative_intensity": null, "raman_active": true, "kinetic_energy": "Os 48%, Br 40%"}, {"frequency_cm-1": 132, "symmetry": "Au (∥ b)", "relative_intensity": 0, "raman_active": false, "kinetic_energy": "Y 86%"}, {"frequency_cm-1": 140, "symmetry": "Au (∥ b)", "relative_intensity": 18, "raman_active": false, "kinetic_energy": "Br 64%, Y 24%", "motion": "stretches Y–Br"}, {"frequency_cm-1": 141, "symmetry": "Bu (⊥ b)", "relative_intensity": 23, "raman_active": false, "kinetic_energy": "Br 74%, Os 15%", "motion": "stretches Y–Br"}, {"frequency_cm-1": 142, "symmetry": "Bu (⊥ b)", "relative_intensity": 100, "raman_active": false, "kinetic_energy": "Os 49%, Y 44%"}, {"frequency_cm-1": 145, "symmetry": "Ag", "relative_intensity": null, "raman_active": true, "kinetic_energy": "Br 52%, Y 45%", "motion": "stretches Y–Br"}, {"frequency_cm-1": 146, "symmetry": "Bu (⊥ b)", "relative_intensity": 9, "raman_active": false, "kinetic_energy": "Y 83%, Br 17%"}, {"frequency_cm-1": 147, "symmetry": "Bg", "relative_intensity": null, "raman_active": true, "kinetic_energy": "Os 55%, Y 36%"}, {"frequency_cm-1": 149, "symmetry": "Bg", "relative_intensity": null, "raman_active": true, "kinetic_energy": "Y 79%"}, {"frequency_cm-1": 154, "symmetry": "Bu (⊥ b)", "relative_intensity": 19, "raman_active": false, "kinetic_energy": "Y 55%, Br 35%", "motion": "stretches Y–Br"}, {"frequency_cm-1": 155, "symmetry": "Ag", "relative_intensity": null, "raman_active": true, "kinetic_energy": "Y 60%, Br 38%", "motion": "stretches Y–Br"}, {"frequency_cm-1": 157, "symmetry": "Au (∥ b)", "relative_intensity": 6, "raman_active": false, "kinetic_energy": "Br 60%, Y 38%", "motion": "stretches Y–Br"}, {"frequency_cm-1": 162, "symmetry": "Bg", "relative_intensity": null, "raman_active": true, "kinetic_energy": "Y 94%"}, {"frequency_cm-1": 163, "symmetry": "Ag", "relative_intensity": null, "raman_active": true, "kinetic_energy": "Y 85%", "motion": "stretches Y–Br"}, {"frequency_cm-1": 164, "symmetry": "Bu (⊥ b)", "relative_intensity": 23, "raman_active": false, "kinetic_energy": "Y 71%, Os 24%", "motion": "stretches Y–Br"}, {"frequency_cm-1": 167, "symmetry": "Au (∥ b)", "relative_intensity": 24, "raman_active": false, "kinetic_energy": "Y 73%, Os 17%", "motion": "stretches Y–Br"}, {"frequency_cm-1": 179, "symmetry": "Au (∥ b)", "relative_intensity": 33, "raman_active": false, "kinetic_energy": "Y 77%, Os 22%"}, {"frequency_cm-1": 183, "symmetry": "Bu (⊥ b)", "relative_intensity": 28, "raman_active": false, "kinetic_energy": "Y 79%, Os 20%"}, {"frequency_cm-1": 190, "symmetry": "Bg", "relative_intensity": null, "raman_active": true, "kinetic_energy": "Y 73%, Os 27%"}, {"frequency_cm-1": 192, "symmetry": "Au (∥ b)", "relative_intensity": 4, "raman_active": false, "kinetic_energy": "Y 90%", "motion": "stretches Y–Br"}, {"frequency_cm-1": 192, "symmetry": "Ag", "relative_intensity": null, "raman_active": true, "kinetic_energy": "Y 89%", "motion": "stretches Y–Br"}, {"frequency_cm-1": 193, "symmetry": "Bu (⊥ b)", "relative_intensity": 3, "raman_active": false, "kinetic_energy": "Y 89%", "motion": "stretches Y–Br"}, {"frequency_cm-1": 198, "symmetry": "Au (∥ b)", "relative_intensity": 0, "raman_active": false, "kinetic_energy": "Y 98%"}, {"frequency_cm-1": 201, "symmetry": "Bg", "relative_intensity": null, "raman_active": true, "kinetic_energy": "Y 84%, Br 16%", "motion": "stretches Y–Br"}, {"frequency_cm-1": 221, "symmetry": "Ag", "relative_intensity": null, "raman_active": true, "kinetic_energy": "Y 96%"}]}, "structure": {"cell": {"a": 12.519, "b": 12.398, "c": 6.568, "beta": 90.88}, "sites": [["Y", "8f", 0.0764, 0.1763, 0.4899], ["Y", "8f", 0.1751, 0.0763, 0.0101], ["Os", "4e", 0, 0.9945, 0.25], ["Br", "8f", 0.1184, 0.3045, 0.0947], ["Br", "8f", 0.1933, 0.388, 0.5964]], "relaxed_in": "r²SCAN+rVV10", "starting_structure": "a calculated one from the Materials Project"}, "ground_state": {"method": "r²SCAN+rVV10", "program": "dft", "energy_above_hull_meV_per_atom": 0, "magnetic_order": "none"}, "notes_on_the_results": {"notes": ["The Born charges, as means over directions and each element's atoms, are 2.67 for Y, −4.74 for Os and −1.48 for Br. A line's dipole needn't follow from the mean Born charges, since their principal values run from 1.71 to 3.39 for Y, from −7.69 to −3.25 for Os and from −2.62 to −0.67 for Br.", "The remaining notes are on the crystal's structure and ground state.", "At its size, the gap in r²SCAN+rVV10 is typically 20 to 40% too narrow, by our tests, and can be under half the real one."]}, "run_times": {"this_property": ["r²SCAN+rVV10 finite-difference Γ-point phonons with their ground state (18 atoms, 48 k-points): 2.9 min on 16 vCPUs (AMD EPYC).", "r²SCAN DFPT permittivity and Born charges with their ground state (18 atoms, 48 k-points, further k-points of its own for the field's response): 2.6 min on 16 vCPUs (Intel Xeon).", "Together these used 88 vCPU-minutes."]}}